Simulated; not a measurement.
{"formula": "Hf7TiO16", "space_group": "P1", "property": "refractive index and optical absorption", "method": {"name": "r²SCAN by independent particles, moved to HSE06's gap, without excitons, local fields, phonons or spin–orbit coupling", "program": "dft", "known_error": "In our tests on 54 crystals with direct gaps over 1.2 eV, it missed the refractive index measured below the gap by 3% on average, while Abbe numbers were about a quarter too high, and absorption near the edge was often only half the measured."}, "notes": ["The onsets share the error of HSE06's gap. In our tests on 35 oxides of early transition metals to which it gave over 4 eV, HSE06's gap was always wider than the measured one, mostly an edge of absorption, by 1.0 eV on average.", "The remaining notes are on the crystal's structure and ground state.", "In a wide-gap oxide of Ti, V, Nb, Ta, Mo or W, the gap in r²SCAN is typically 0 to 15% below the measured edge of absorption, by our tests."], "values": {"refractive_index_at_long_wavelengths": 2.13, "electronic_permittivity": 4.53, "refractive_index_at_589_nm": 2.17, "refractive_index_at_589_nm_by_polarisation": {"nearly perpendicular to the ab plane": 2.14, "at 39° from b": 2.16, "at 40° from a": 2.21}, "birefringence_at_long_wavelengths": 0.062, "birefringence_at_589_nm": 0.066, "abbe_number": 41, "onset_of_direct_absorption_at_1_per_μm_eV": 4.86, "onset_above_band_gap_eV": 0.11, "onset_of_direct_absorption_at_10_per_μm_eV": 5.07, "direct_absorption_at_589_nm_per_μm": 0, "efficiency_of_an_ideal_solar_cell_0.5_μm_thick_by_direct_absorption_percent": 0.0}, "structure": {"cell": {"a": 7.06, "b": 7.124, "c": 7.235, "alpha": 118.87, "beta": 119.17, "gamma": 90.49}, "sites": [["Hf", "1a", 0, 0, 0], ["Hf", "1a", 0.0075, 0.5163, 0.0634], ["Hf", "1a", 0.0269, 0.5351, 0.5632], ["Hf", "1a", 0.4781, 0.4805, 0.4979], ["Hf", "1a", 0.4913, 0.5043, 0.9958], ["Hf", "1a", 0.5164, 0.0303, 0.5565], ["Hf", "1a", 0.9709, 0.9864, 0.4948], ["Ti", "1a", 0.5167, 0.0335, 0.071], ["O", "1a", 0.0901, 0.3517, 0.2545], ["O", "1a", 0.1578, 0.5201, 0.8902], ["O", "1a", 0.1704, 0.915, 0.8098], ["O", "1a", 0.2937, 0.1664, 0.6597], ["O", "1a", 0.3516, 0.706, 0.3921], ["O", "1a", 0.3646, 0.1249, 0.3001], ["O", "1a", 0.3793, 0.6273, 0.7487], ["O", "1a", 0.4819, 0.3355, 0.1593], ["O", "1a", 0.5891, 0.8594, 0.2433], ["O", "1a", 0.6491, 0.0246, 0.9026], ["O", "1a", 0.6568, 0.4096, 0.7998], ["O", "1a", 0.8001, 0.6686, 0.6678], ["O", "1a", 0.8363, 0.2129, 0.3938], ["O", "1a", 0.8638, 0.6293, 0.3029], ["O", "1a", 0.8755, 0.1294, 0.7555], ["O", "1a", 0.9851, 0.8443, 0.1669]], "relaxed_in": "r²SCAN", "starting_structure": "an ordered model of a disordered alloy, made by putting other elements into a structure from the Materials Project or the Crystallography Open Database and relaxing it with the learned potential PET-OMat"}, "ground_state": {"method": "r²SCAN", "program": "dft", "energy_above_hull_meV_per_atom": 38, "magnetic_order": "none"}, "notes_on_the_results": {"notes": ["Every transition is moved up by 1.30 eV, which makes the least direct gap 4.76 eV, as in HSE06. That is also its band gap, to within 0.02 eV.", "The transition across r²SCAN's least direct gap, at Γ, is weak: its Kane energy 2|p|²/m is 0.05 eV, as a mean over polarisations. The first transition at that point whose mean Kane energy is 1 eV or more lies 2.60 eV higher.", "Some polarisation reaches 1 per μm at 4.80 eV, and at 4.93 eV all of them do, a spread of 0.12 eV. The first polarisation lies at 41° from b and the last at 45° from a, 89° apart.", "Up to 12 eV, the mean ε₂, smoothed, has peaks of 1.3 at 5.6 eV and 5.9 at 9.3 eV."]}, "run_times": {"this_property": ["HSE06 single point with band energies (24 atoms, 3×3×3 k-mesh, bands at 8 k-points): 75 s on 16 vCPUs (AMD EPYC).", "r²SCAN single point with independent-particle optics, 2 runs (24 atoms, 4×4×4 k-mesh): 32 s (1 k-point for the optics, 76 empty bands) and 14 min (102 empty bands) on 16 vCPUs (AMD EPYC).", "Together these used 4.1 vCPU-hours."]}}